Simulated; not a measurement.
{"formula": "MgV5O12", "space_group": "P1", "property": "orbital make-up of the electronic states", "method": {"name": "r²SCAN+U (U = 1 eV on V), with Löwdin's projections of the states", "program": "our DFT code", "known_error": "In our tests on eleven compounds of Cr to Ni, VASP's U, which acts on other orbitals than our DFT code's, gave the d states 1 to 9 points more of the valence edge, in one made the lowest empty state another band's, and moved the d states' centre up by up to 0.4 eV and the anion's p down by up to 0.6 in the five where those were compared, while another choice of orbitals often changes a share by 10 to 60% of itself."}, "notes": ["Our DFT code projects the states on free atoms' orbitals, made orthogonal by Löwdin's method, and our own script averages over energy, so counts and shares are approximate.", "A shell's centre is the mean energy of the middle 80% of its filled states, over all its element's atoms, and its marks are the means around their 10% and 90% points. Its count includes its share of the bonds, so a formally empty shell has one too.", "What a shell has below the lowest energy that is counted, as in the 2s bands of N, O and F, is left out, so its count can be short.", "Energies are from the valence-band top, and states are counted down to −12 eV. A shell may have gaps between its marks, so its centre is a mean and needn't be a level. Weight in a distant band can pull a mark far out, and the centre too.", "The U lowers the filled states of the shell that it acts on and raises the empty ones, so these figures depend on its size.", "The shares of the highest filled and the lowest empty state are means over any states that are degenerate with them. Those within 0.3 eV can differ, since a flatter band nearby can outweigh that state.", "The rest of the states lies in shells that aren't named, such as most elements' outer s, or in no orbital, as between the atoms. Most metals' empty p shells aren't projected on, so their neighbours' counts and shares take in part of that weight.", "The remaining notes are on the crystal's structure and ground state.", "r²SCAN+U can choose the wrong magnetic order, or give one to a crystal that really has none.", "A U can give moments to a compound with one d electron that really has none, as it does the metal SrVO₃, and VO₂, whose ions really pair."], "caution": "The crystal's structure or ground state is in some doubt; see the notes after the results.", "values": {"filled_shells": {"V 3d": {"electrons_per_atom": 2.9, "centre_eV": -4.28, "lower_mark_eV": -6.3, "upper_mark_eV": -0.6}, "O 2p": {"electrons_per_atom": 4.8, "centre_eV": -4.1, "lower_mark_eV": -6.2, "upper_mark_eV": -2.2}}, "shares_within_0.3_eV_of_the_valence_band_top_percent": {"V 3d": 74, "O 2p": 24, "the rest": 2}, "shares_within_0.3_eV_of_the_conduction_band_bottom_percent": {"V 3d": 79, "O 2p": 18, "the rest": 3}, "shares_of_the_highest_filled_state_percent": {"V 3d": 71, "O 2p": 27, "the rest": 2}, "shares_of_the_lowest_empty_state_percent": {"V 3d": 82, "O 2p": 15, "the rest": 3}, "other_spins_edge_below_the_valence_band_top_eV": 1.69, "other_spins_edge_above_the_conduction_band_bottom_eV": 0.27, "top_and_bottom_have_opposite_spins": false}, "structure": {"cell": {"a": 4.841, "b": 5.22, "c": 7.583, "alpha": 96.5, "beta": 90.12, "gamma": 90.26}, "sites": [["Mg", "1a", -0.001, 0.0017, -0.0021], ["V", "1a", 0.015, 0.4387, 0.3085], ["V", "1a", 0.4881, 0.518, 0.0043], ["V", "1a", 0.4921, 0.9004, 0.7487], ["V", "1a", 0.5125, 0.9464, 0.2974], ["V", "1a", 0.9737, 0.4008, 0.7531], ["O", "1a", 0.1688, 0.3763, 0.0559], ["O", "1a", 0.1936, 0.0775, 0.7533], ["O", "1a", 0.1913, 0.7023, 0.3615], ["O", "1a", 0.3196, 0.2003, 0.3568], ["O", "1a", 0.3198, 0.5905, 0.7665], ["O", "1a", 0.3652, 0.8663, 0.0738], ["O", "1a", 0.6125, 0.8921, 0.5452], ["O", "1a", 0.6855, 0.5718, 0.214], ["O", "1a", 0.6912, 0.205, 0.8753], ["O", "1a", 0.7866, 0.7033, 0.8727], ["O", "1a", 0.8173, 0.0774, 0.2367], ["O", "1a", 0.877, 0.4009, 0.546]], "relaxed_in": "r²SCAN+U (U = 1 eV on V)", "starting_structure": "a calculated one from the Materials Project"}, "ground_state": {"method": "r²SCAN+U", "program": "our DFT code", "energy_above_hull_meV_per_atom": 58, "magnetic_order": "ferromagnetic", "kind_of_order_is_decided_in_this_method": false}, "notes_on_the_results": {"notes": ["The remaining notes are on the crystal's structure and ground state.", "Another structure of this formula, one from the Materials Project in space group C2, lies 18 meV per atom below the crystal.", "The magnetic order is undecided, since the lowest states are too close to rank with confidence.", "The gap depends on the order: in r²SCAN+U and on the same k-points, another state, with opposed spins and no net moment, has a gap that is 0.18 eV wider.", "The electrons with a U may settle in several states, and this is the lowest that a search found in this cell."]}, "run_times": {"this_property": ["Our DFT code, r²SCAN+U single point with density of states (18 atoms, 144 k-points, 1,056-point k-mesh for the density of states, spin-polarised): 3.8 min on 16 vCPUs (AMD EPYC)."]}}